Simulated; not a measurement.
{"formula": "MoFeB", "space_group": "Cmcm", "property": "magnetocrystalline anisotropy and orbital moments", "method": {"name": "r²SCAN with spin–orbit coupling, in the projected form, by second variation, summed by tetrahedra", "program": "dft", "known_error": "On 20 ferromagnetic metals in our tests, given their measured structures and orders, it had the measured easy direction for 16 and the anisotropy constant within a factor of two for 10, but another order can reverse its sign. r²SCAN has no unique form for spins that can tilt. On 60 random magnets with small cells, in the DFT code but with smearing, older PAW data and coarser k-meshes, the spin–orbit part in its multicollinear form, which we trust less, differed from the projected form's by a median of 21%, and had the other sign for 6. In the projected form, second variation came within 10% of self-consistent runs for 56 of the 58 of those that had both."}, "notes": ["The anisotropy is for 0 K, and includes the dipolar energy. We haven't tested the orbital moments against measurements.", "The remaining notes are on the crystal's structure and ground state.", "r²SCAN puts the magnetic metals Cr, Fe and Co too low in energy beside many of their compounds, so one that has been made can seem unstable, most of all where that element is among its competing phases.", "r²SCAN can give a metal moments that are too large, or that the real one lacks, and can choose the wrong order."], "caution": "The crystal's structure or ground state is in some doubt; see the notes after the results.", "values": {"anisotropy_constant_MJ_per_m3": 0.57, "anisotropy_energy_meV_per_magnetic_atom": 0.12, "easy_axis": "c", "hard_axis": "b", "direction_is_clear_of_the_k_point_error": true, "orbital_moments_μB": {"spins along c": {"Mo": 0.003, "Fe": 0.058}, "spins along a": {"Mo": 0.003, "Fe": 0.055}}}, "structure": {"cell": {"a": 3.099, "b": 13.837, "c": 3.03}, "sites": [["Mo", "4c", 0, 0.0897, 0.25], ["Fe", "4c", 0, 0.2955, 0.25], ["B", "4c", 0, 0.4643, 0.25]], "relaxed_in": "r²SCAN", "starting_structure": "a calculated one from the Alexandria database"}, "ground_state": {"method": "r²SCAN", "program": "dft", "energy_above_hull_meV_per_atom": 54, "magnetic_order": "antiferromagnetic", "kind_of_order_is_decided_in_this_method": false}, "notes_on_the_results": {"notes": ["In the calculated order, spins are parallel out to 5.05 Å, and opposed in all of the Fe–Fe pairs at 5.86 Å and in none at 6.06 Å. The real crystal's pattern can be another.", "Spin–orbit coupling is added to the collinear state by second variation. In r²SCAN the spin moments within atomic spheres are Mo ±0.05, Fe ±2.64 μB.", "The easiest direction is c. Spins along a cost 0.116 meV per magnetic atom more, and along b, the hardest, 0.341. The barrier between the first two is K = 0.57 MJ/m³, to within about 0.04 from the k-points and how they are summed.", "In meV per magnetic atom, the energy along a less that along c is made of +0.129 from spin–orbit coupling in second variation with smearing, −0.014 from removing the smearing and +0.001 from the dipolar fields between the atoms (without a sample's shape). Half the change in each element's spin–orbit energy is Mo +0.055, Fe +0.070, B +0.000. That splits what two elements cause together equally between them, and would add up to the first part if second order were exact.", "Orbital moments are means over a site's atoms, projected on orthogonalised (Löwdin) atomic orbitals, in second variation, and positive where parallel to the atom's spin.", "The dipolar part is summed over the spin density of the run without spin–orbit coupling. It leaves out each atom's field on itself, taking an atom to be all the points that lie nearest to it.", "In its projected form, r²SCAN sees the spin density only along the direction that is being tested, so a tilt of the spins away from that direction has no exchange field.", "The finest k-mesh has 2,304 points. The directions' energies are summed on it by tetrahedra, which have no smearing but converge more slowly with the k-mesh. The density, the spin and orbital moments and the elements' shares have a Gaussian smearing of 0.1 eV. The PAW data and the cutoff, of 561 eV, are the defaults of the DFT code.", "The remaining notes are on the crystal's structure and ground state.", "Another structure of this formula, one built by analogy with a form of WFeB, in space group Pnma, lies 10 meV per atom below the crystal.", "The magnetic order is undecided, since the lowest states are too close to rank with confidence."]}, "run_times": {"this_property": ["r²SCAN single point (12 atoms, 288 k-points, spin-polarised): 22 s on 4 vCPUs (Intel Xeon).", "NumPy and SciPy, dipolar sum over the spin density: 5 s on 4 vCPUs (Intel Xeon).", "r²SCAN single point with force-theorem magnetic anisotropy, continued from the converged state (12 atoms, 288 k-points, 2,304-point k-mesh for the non-self-consistent bands, spin-polarised): 6.5 min on 4 vCPUs (Intel Xeon).", "Together these used 28 vCPU-minutes."]}}